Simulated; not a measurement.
{"formula": "Cs8Au4Br3Cl", "space_group": "R-3m", "property": "relaxed structure and formation energy", "method": {"name": "r²SCAN+rVV10", "program": "our DFT code"}, "notes": ["A learned potential took the relaxation's first steps, and DFT finished it. No distortion of lower symmetry was looked for, except any that an order of spins or orbitals brings, so the crystal may be unstable against one.", "The values with spin–orbit coupling rest on a further run, with no atom moved. All the others leave it out. In our tests on six compounds, our DFT code and VASP differed by 0.01 eV per atom on average in the coupling's effect on the formation energy.", "The hull is built from a list of measured and predicted phases of these elements, in the same method. Most of those were relaxed by a learned potential and then loosely by DFT, which in a few left the potential's cell as it was.", "In our tests the cohesive energies of 22 transition metals missed by 0.4 eV per atom on average, and a compound carries its elements' errors in proportion.", "A label such as Cs1 counts that element's sites, in the structure's order.", "The formation energy is relative to bcc Cs, fcc Au, solid Br₂ and Cl₂ molecules.", "Our list of phases has no other structure of this formula, so none was compared.", "In our tests on compounds of Rh, Ir, Pd, Pt or Au with oxygen or a halogen, the gap in r²SCAN+rVV10 was typically 30 to 50% narrower than HSE06's, which may itself be too wide."], "caution": "Some of these results are doubtful; see the notes after them.", "structure": {"cell": {"a": 10.064, "c": 25.001}, "sites": [["Cs", "6c", 0, 0, 0.2504], ["Cs", "18h", 0.1635, 0.8365, 0.5821], ["Au", "3a", 0, 0, 0], ["Au", "9e", 0.5, 0, 0], ["Br", "9d", 0.5, 0, 0.5], ["Cl", "3b", 0, 0, 0.5]], "relaxed_in": "r²SCAN+rVV10", "before_relaxation": {"source": "a calculated one from the Alexandria database", "space_group": "R-3m", "cell": {"a": 10.395, "c": 25.68}, "sites": [["Cs", "6c", 0, 0, 0.2492], ["Cs", "18h", 0.1637, 0.8363, 0.581], ["Au", "3a", 0, 0, 0], ["Au", "9e", 0.5, 0, 0], ["Br", "9d", 0.5, 0, 0.5], ["Cl", "3b", 0, 0, 0.5]]}}, "values": {"formation_energy_eV_per_atom": -1.147, "energy_above_hull_meV_per_atom": 79, "cohesive_energy_eV_per_atom": 2.85, "band_gap_eV": 3.15, "density_g_per_cm3": 4.83, "volume_Å3_per_atom": 45.69, "magnetic_order": "none", "formation_energy_with_spin_orbit_eV_per_atom": -1.114, "band_gap_with_spin_orbit_eV": 3.11, "dimensions_of_bonding": 3, "is_polar": false, "nearest_neighbours_Å": {"Cs–Cl": 3.51, "Cs–Au": 3.57, "Cs–Br": 3.58}, "neighbours": {"Cs1": "3 Au at 3.57 Å and 3 Br at 3.58 Å", "Cs2": "1 Cl at 3.51 Å, 3 Au (2 at 3.57 and 1 at 3.64 Å) and 2 Br at 3.58 Å", "Au1": "6 Cs at 3.64 Å [octahedron]", "Au2": "6 Cs at 3.57 Å [octahedron]", "Br": "6 Cs at 3.58 Å [BrCs₆ octahedron]", "Cl": "6 Cs at 3.51 Å [ClCs₆ octahedron]"}, "lowest_mixture_of_other_formulas": [{"formula": "CsAu", "space_group": "Cmcm", "share_of_atoms": 0.5, "formation_energy_eV_per_atom": -0.321, "structure_is_from": "Alexandria"}, {"formula": "CsBr", "space_group": "Pm-3m", "share_of_atoms": 0.375, "formation_energy_eV_per_atom": -2.06, "structure_is_from": "the Materials Project"}, {"formula": "CsCl", "space_group": "Pm-3m", "share_of_atoms": 0.125, "formation_energy_eV_per_atom": -2.341, "structure_is_from": "the Materials Project"}], "energy_above_that_mixture_meV_per_atom": 79}, "notes_on_the_results": {"notes": ["The CsAu in the mixture lies 4 meV per atom below a measured form, which is in space group Pm-3m (COD 1517937).", "No moments survive from a start with parallel spins.", "Whether the band gap is direct is left open, since the calculated cell is nearly 4 copies of a smaller one, whose bands it folds together."], "on_the_method": {"known_error": "On compounds with a large volume per atom in our tests, it missed measured formation enthalpies by 0.06 eV per atom and volumes by 1.7% on average. Its competing phases and elements may have used any of our builds. Put on one zero, their energies agreed within 0.13 meV per atom in nine of ten, but about one magnetic run in fifty ended in another state."}}, "run_times": {"relaxation_and_ground_state": ["The learned potential PET-MAD, first guess at the structure, which DFT may not use (16 atoms): 10 s on 4 vCPUs (AMD EPYC).", "Our DFT code, r²SCAN+rVV10 single point, 2 runs (16 atoms): 17 s (2×2×2 k-mesh) and 25 s (16 k-points, spin-polarised) on 4 vCPUs (Intel Xeon).", "Our DFT code, r²SCAN+rVV10 relaxation, 2 runs (16 atoms): 11 s (4×4×4 k-mesh, 2 steps) and 12 s (16 k-points, 6 steps) on 16 vCPUs (Intel Xeon).", "Our DFT code, r²SCAN+rVV10 single point with band energies, 2 runs (16 atoms, 16 k-points): 5 s (bands at 11 k-points) and 6 s (bands at 13 k-points) on 16 vCPUs (AMD EPYC).", "Our DFT code, r²SCAN+rVV10+SOC single point with band energies (16 atoms, 2×2×2 k-mesh, bands at 7 k-points): 44 s on 16 vCPUs (Intel Xeon).", "Together these used 24 vCPU-minutes."]}}